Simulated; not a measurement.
{"formula": "SrCoPdGe2", "space_group": "I-4m2", "property": "electric field gradients and quadrupole couplings", "method": {"name": "r²SCAN", "program": "our DFT code", "known_error": "In our tests on 74 crystals, none a known magnet or with a U, 83 quadrupole couplings lay typically 10% from the measured ones, but small ones can be far off, and in four salts with nearly degenerate d orbitals Fe's Mössbauer splittings were mostly 1.6 to 3 times too large."}, "notes": ["The gradients are for atoms at rest. Vzz is the tensor's principal value of largest size. A coupling is the size of eQVzz/h, for the isotope's tabulated quadrupole moment Q (Stone, IAEA, INDC(NDS)-0833, 2021).", "The gradient at Pd is what is left of large parts that cancel. In our repeats of gradients over 0.3 × 10²¹ V/m² that passed our other checks, our DFT code's and VASP's sizes differed by over a quarter at 3 of 36 sites of Pd and 12 of 55 of Pt.", "The gradients are those of the magnetic state, whose order, uneven filling of the orbitals or slight distortion can give a site a gradient or an asymmetry that the structure's symmetry forbids. Where it makes a site's atoms differ, the largest is given. An NQR line leaves out the hyperfine field of that order, which would split it.", "The remaining notes are on the crystal's structure and ground state.", "r²SCAN puts the magnetic metals Cr, Fe and Co too low in energy beside many of their compounds, so one that has been made can seem unstable, most of all where that element is among its competing phases.", "r²SCAN can give a metal moments that are too large, or that the real one lacks, and can choose the wrong order."], "caution": "Some of these results are doubtful; see the notes after them.", "structure": {"cell": {"a": 4.25, "c": 10.505}, "sites": [["Sr", "2a", 0, 0, 0], ["Co", "2c", 0, 0.5, 0.25], ["Pd", "2d", 0, 0.5, 0.75], ["Ge", "4e", 0, 0, 0.3665]], "relaxed_in": "r²SCAN", "starting_structure": "a calculated one from the Alexandria database"}, "values": {"sites": {"Sr": {"Vzz_1e21_V_per_m2": -2.39, "asymmetry": 0.07, "isotope": "87Sr", "quadrupole_coupling_size_MHz": 17.6, "highest_NQR_line_MHz": 2.94}, "Co": {"Vzz_1e21_V_per_m2": -0.98, "asymmetry": 0.18, "Vzz_axis": "along c", "isotope": "59Co", "quadrupole_coupling_size_MHz": 9.93, "highest_NQR_line_MHz": 2.12}, "Pd": {"Vzz_1e21_V_per_m2": 2.5, "asymmetry": 0.02, "isotope": "105Pd", "quadrupole_coupling_size_MHz": 39.9, "highest_NQR_line_MHz": 12.0}, "Ge": {"Vzz_1e21_V_per_m2": 8.51, "asymmetry": 0.17, "isotope": "73Ge", "quadrupole_coupling_size_MHz": 40.3, "highest_NQR_line_MHz": 6.7}}}, "ground_state": {"method": "r²SCAN", "program": "our DFT code", "energy_above_hull_meV_per_atom": 26, "magnetic_order": "antiferromagnetic"}, "notes_on_the_results": {"notes": ["By Löwdin's projections, Co's d orbitals hold 7.81 electrons, and dxy + dx²−y² − (dxz + dyz)/2 − dz² is −0.08, with z along the axis of Vzz. These counts move charge from anions to cations, so they compare only between sites with like neighbours, and to about 0.03 electron. A positive imbalance makes Vzz more positive, but uneven p orbitals, which aren't counted, often outweigh it.", "At Sr, Pd and Ge, a coarser mesh of k-points may change the gradient by up to a quarter, or by 0.04 × 10²¹ V/m² where it is small."]}, "run_times": {"this_property": ["Our DFT code, r²SCAN single point with electric field gradients, 2 runs (10 atoms, spin-polarised): 1.7 min (972 k-points) and 3.6 min (2,160 k-points) on 16 vCPUs (AMD EPYC).", "Our DFT code, r²SCAN single point (10 atoms, 448 k-points, spin-polarised): 62 s on 16 vCPUs (AMD EPYC).", "Together these used 1.7 vCPU-hours."]}}